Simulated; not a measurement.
{"formula": "Li3IrO4", "space_group": "C2/m", "property": "band gap", "method": {"name": "HSE06, without phonons or spin–orbit coupling", "program": "The DFT code (and the DFT code for the ground state's spin–orbit coupling)", "known_error": "In our one test on a magnet of a 4d or 5d metal HSE06's gap was about 2 eV wider than the measured one, and in 44 magnetic insulators of 3d metals it missed by 0.7 eV on average."}, "notes": ["Whether the gap is direct is judged in the zone of the magnetic cell, which is 4 times as large as the crystal's primitive cell and folds its bands.", "Spin–orbit coupling, which is left out, may change this gap.", "An atomic sphere holds only a third to three quarters of a 4d or 5d ion's spin.", "The remaining notes are on the crystal's structure and ground state.", "The magnetic orders were compared without spin–orbit coupling, which is strong on Ir, and can change which is lowest.", "r²SCAN can choose the wrong magnetic order, or give one to a crystal that really has none."], "caution": "The crystal's structure or ground state is in some doubt; see the notes after the results.", "structure": {"cell": {"a": 9.665, "b": 3.058, "c": 4.986, "beta": 102.65}, "sites": [["Li", "2a", 0, 0, 0], ["Li", "4i", 0.2516, 0, 0.7712], ["Ir", "2d", 0, 0.5, 0.5], ["O", "4i", 0.1128, 0, 0.3917], ["O", "4i", 0.38, 0, 0.1434]], "relaxed_in": "r²SCAN", "starting_structure": "a calculated one from the Open Quantum Materials Database"}, "values": {"band_gap_eV": 2.24, "gap_type": "indirect", "least_direct_gap_eV": 2.28, "band_gap_with_spin_orbit_eV": null, "sizes_of_the_largest_moments_within_atomic_spheres_μB": {"Ir": 0.84, "O": 0.28}}, "ground_state": {"method": "r²SCAN", "program": "The DFT code, and the DFT code for spin–orbit coupling, in r²SCAN's locally collinear form", "energy_above_hull_meV_per_atom": 0, "band_gap_eV": 1.0, "band_gap_with_spin_orbit_eV": 0.73, "magnetic_order": "antiferromagnetic"}, "notes_on_the_results": {"notes": ["HSE06 with spin–orbit coupling isn't set up here for magnets. The change that the coupling makes in r²SCAN would leave a gap of 1.97 eV, but what it does to this partly filled shell there needn't hold in HSE06.", "The remaining notes are on the crystal's structure and ground state.", "By the formula's charges, its Ir has four 5d electrons, and in an octahedron spin–orbit coupling usually leaves such an ion with no moment (J = 0). So the real crystal may well have no moments on Ir, and no order of them. In our tests K₂OsBr₆ and Ba₂YIrO₆ kept their moments even with the coupling, though both are really non-magnetic (Warzanowski et al., doi:10.1103/PhysRevB.108.125120, 2023; and Hammerath et al., arXiv:1707.06027, 2017).", "The two runs' gaps are 0.75 eV with the coupling and 1.02 eV without it, and the gap that is given adds that change to the ground state's own. The spins' common axis was held where it started, and another may be lower in energy.", "With spin–orbit coupling, Ir's spin density can point many ways within each atom, and r²SCAN has no unique form for that. The run with it takes the locally collinear form, which follows the spin's direction at each point. The gap and Ir's spin can depend strongly on that choice, and on the code. The projected form, which is the DFT code's default and takes only the spin along one axis, tends to give narrower gaps, and the multicollinear form wider ones. None is known to be the most accurate."]}, "run_times": {"this_property": ["HSE06 single point with band energies (32 atoms, 24 k-points, bands at 8 k-points, spin-polarised): 42 s on 16 vCPUs (AMD EPYC)."]}}